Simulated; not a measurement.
{"formula": "PtTe2", "space_group": "P-3m1", "property": "core-level binding energy in X-ray photoemission", "of": {"line": "Pt 4f7/2"}, "method": {"name": "HSE06 without the valence electrons' spin–orbit coupling, with a core electron lifted to the Fermi level on one atom in a supercell of 36 atoms, and the valence electrons relaxed (ΔSCF)", "program": "dft", "known_error": "In our tests without moments, this calculation in HSE06 put 15 measured lines of elements past Ti too low by 0.4 to 2.8 eV, so only differences between one element's crystals should be set against measurements."}, "notes": ["The energies are the calculation's own, with no measured line to set their scale. In the supercell, the DFT code's search for a lower state of the electrons was off. Satellites, vibrations and surfaces are left out."], "structure": {"cell": {"a": 4.041, "c": 5.301}, "sites": [["Pt", "1a", 0, 0, 0], ["Te", "2d", "1/3", "2/3", 0.2569]], "relaxed_in": "r²SCAN+rVV10", "starting_structure": "a measured one from the Crystallography Open Database"}, "values": {"binding_energy_from_the_fermi_level_eV": 71.37, "counted_from": "the Fermi level"}, "measured": ["The measured binding energy of the core level of its Pt atoms is 72.5 eV, for the 4f7/2 line, counted from the Fermi level, by x-ray photoemission, on a single crystal (Ghosh et al., arXiv:1808.08947, 2018)."], "ground_state": {"method": "r²SCAN+rVV10", "program": "dft", "energy_above_hull_meV_per_atom": 0, "magnetic_order": "none"}, "notes_on_the_results": {"notes": ["The same calculation in plain r²SCAN gives 72.34 eV. Part of that difference is the core's own, and alike in all of the element's crystals."]}, "run_times": {"this_property": ["HSE06 single point (3 atoms, 432 k-points): 3.5 min on 16 vCPUs (AMD EPYC).", "HSE06 ΔSCF core-level binding energy from a ground state and a spin-polarised core-hole run (36 atoms, 36 k-points): 94 min on 32 vCPUs (Intel Xeon).", "r²SCAN+rVV10 single point (3 atoms, 432 k-points): 8 s on 4 vCPUs (AMD EPYC).", "r²SCAN single point (3 atoms, 432 k-points): 8 s on 4 vCPUs (AMD EPYC).", "r²SCAN ΔSCF core-level binding energy from a ground state and a spin-polarised core-hole run (36 atoms, 36 k-points): 2.0 min on 16 vCPUs (AMD EPYC).", "Together these used 52 vCPU-hours."]}}